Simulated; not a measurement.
{"film": "amorphous In–Sn–Zn oxide (In:Sn:Zn = 4:1:1)", "defect": "one added H", "series": "Added H atoms in amorphous In–Sn–Zn oxide (In:Sn:Zn = 4:1:1), from site to site", "method": "Plane-wave PAW DFT in our DFT code, at the one k-point (¼, ¼, ¼) and at the film's own fixed lattice. r²SCAN found the structures, with the middle of a smooth cutoff at 330 eV in the searches and then at 540 eV. HSE06, DD-PBE0 and HISS are single points at those structures, at 510 eV. DD-PBE0 has 1/ε∞ = 0.248 of exact exchange, by the film's calculated ε∞, and HISS is a double range-separated hybrid. An even number of electrons was relaxed without spin, and then tested for a lower magnetic state in r²SCAN, but in the hybrids only at saddles with a narrow gap. \"HSE06, relaxed\" is no single point, but has each structure converged again in HSE06. At each charge DFT relaxed starting structures about the site, and for a full shell that stayed there a learned potential proposed more. The lowest form at the site was taken, which needn't be the lowest in the cell. Where hops were searched, it then settled, step by step, into any lower minimum that it reaches with its electrons kept, either over less than 0.2 eV or, if that minimum is no hop away, by a way no higher than its lowest hop. Values are for the settled form unless they say otherwise. H was searched throughout one sphere, of radius 3.5 Å about an O, so its forms lie at different places. At +1 it's a hydroxyl. At −1 it was searched as H⁻ on metal, and separately as a hydroxyl beside two electrons that metals trap within 4.2 Å of the H, and a level takes the lower of those in each method unless it says otherwise. That second search mostly began by drawing two metals together as the O between them made way, or by making room for a lone pair on any Sn, Sb or Ge. It had no learned potential, hops or settling, so how fast its form arises is unknown, and charge 0 wasn't started from it. A hop moves an O or H by over 1.5 Å to another site, or changes what an H is bonded to. It keeps any trapped electrons at every minimum and saddle on its way, and in r²SCAN has a barrier back of at least 0.15 eV. Its barrier is r²SCAN's highest saddle over the start, with no zero-point energy or correction for images. Where it has several, those within 0.1 eV of that one were tested too, and some lower ones, as where its prefactor is large. Its rate adds the waiting time over any of them that lengthens the wait by a quarter or more in some method. An untested one may still be the slowest. A rate is along that one way, and counts no time in any minimum but the start. A hop's end may fall further. A single hop may be undone, so these aren't the activation energies of diffusion. Climbing-image nudged elastic bands (NEBs) ran towards the likeliest neighbouring minima. A saddle was sought at each hump, and any that converged was relaxed down both sides, until saddles, or NEBs with no hump, joined the two ends, or a few rounds had run. The lowest hops found are given, with each sort of end in turn. Rates are from harmonic transition-state theory with quantum modes and no thermal expansion, times Skodje and Truhlar's tunnelling factor for a parabolic barrier. A prefactor is one saddle's rate divided by exp(−barrier/kT), so it includes the zero-point energy, which the barrier leaves out. Every method's rate has r²SCAN's prefactor, in which any other mode within 15 cm⁻¹ of zero counts as 15. The modes are the whole cell's, at the lower cutoff. Structures and charges are r²SCAN's. A metal counts as bonded to O and to H within 2.65 and 2.45 Å for In, 2.6 and 2.35 Å for Sn and 2.5 and 2.25 Å for Zn. A bond to O is broken or made if it passes that by 0.15 Å on both sides. Coordinates are in Å from the O, the vacant site, the H or the middle of two H.", "film's_making": "The film is modelled by 6 cubic and periodic cells of 150 atoms, with no surface and no hydrogen of their own. They're fully oxidised (In at +3, Sn at +4, Zn at +2), so no cation dopes them, and they have no carriers. A learned potential cooled each from a melt, at 30 K/ps from 1,900 to 700 K, at no pressure. Its cations began mixed at random, and cells so small can't show whether they would separate. r²SCAN relaxed the cells to zero pressure, though a cube keeps a shear stress, mostly of 1 to 2 GPa, and aged them: it put a vacancy (neutral, and +2) or a proton at each O, or a hydride beside each metal atom, relaxed, undid that and relaxed again, and kept forms that were over 0.04 eV lower with no O–O or metal–metal bond. A wider search can still find lower ones. A sputtered or ALD film isn't made so, and its structure may differ.", "known_errors": "A random sample of defects was repeated, across some tens of amorphous oxides of In or Sn with various other cations. At the same structures, 55 r²SCAN barriers differed in VASP by 0.04 eV (root mean square; 5% of their mean). Against the RPA at the same structures, 227 barriers differed by 14% of their mean in r²SCAN, 8% in HSE06, 7% in DD-PBE0 and 18% in HISS (root mean squares). On average r²SCAN's were 7% lower, and HISS's 7% higher. The following tests are of the same methods in amorphous In–Ga–Zn oxides, and not in this film. At 34 sites r²SCAN's search was repeated with twice the effort and another seed. Of their 50 lowest barriers, 37 stayed within 0.05 eV. The rest moved by a median of 24%, and three several-fold, mostly as the defect began in another form. At the full cutoff and with opposite finite differences, 12 hops' r²SCAN prefactors moved by 0.08 of a decade (root mean square; 20%), but the harmonic approximation itself wasn't tested. Converged again in cells eight times as large, in r²SCAN at the lower cutoff, 61 barriers moved by 0.10 eV (root mean square; 12% of their mean), and most where the defect rearranges the film widely. Nine more had saddles whose filled level lay over r²SCAN's conduction edge or within 0.3 eV of it, and at least four of those ionised. Even with their electrons kept at the defect, the nine fell by 25% on average (17% in HSE06 at those structures), and two by over 75%. ", "lab_check": "Nothing that this method gives for defects in this film has been checked against measurements. Against six measured amorphous oxides with Sn or Mg, HSE06's gaps were on average 31% too narrow, and HISS's and DD-PBE0's 12 and 15% off (root mean squares). What follows is of the same method in oxides of In, Ga and Zn alone. We found no measurement of single hops in a film, or of H⁻'s, so only H⁺'s long-range diffusion was tested. For H⁺ in crystalline In₂O₃, HSE06's diffusivity at 450 °C was 6 times the measured one, within our bar of 30 times, but its activation energy was 44% (0.21 eV) too high, which misses our bar of 25%. In amorphous InGaZnO₄, HSE06's diffusivity (a geometric mean of eight cells) was off from four measured ones by a factor of 12 (from the logarithms' root mean square), within the bar of 30, being about 12 times too low at 100 °C and 19 times too high at 400. Its activation energy was 54% (0.44 eV) over the slope through those four, which misses the bar of 25%, and the other methods' were 46 to 68% over. The search was widened after the first comparison, in which HSE06 had a factor of 14 and 61%. The four are from one study, by way of a later paper's figure, of films rich in H whose ratio we took to be 1:1:1, and don't lie on one line: deuterium's slope up to 200 °C is 0.89 eV, and H's from 300 °C is 1.29. In crystalline ZnO, where we set no bar as measured slopes disagree, HSE06's diffusivity at 300 °C was about 85 times two measured ones, which traps may lower. Models of films' anneals and transistors' drift that were built on like calculations have missed their tests against measurements.", "cell": {"atoms": "In40 Sn10 Zn10 O90", "side_Å": 12.62, "film's_density_g/cm³": 6.72}, "site": "cell 5, site 105, an O that was chosen at random, apart from its cell's others", "charges": [{"charge": "+1", "start": {"hydrogen_is": "a hydroxyl", "hydrogen": [{"nearest_O_Å": 0.986, "next_O_Å": 1.72, "between_those_O_Å": 2.69, "nearest_O's_metals": "In at 2.10 Å (5 O), In at 2.14 Å (5 O)", "Bader_charge_e": 0.61}]}, "search": "13 relaxations at neighbouring places, 32 NEBs and 26 saddles", "hops": [{"hop": "the proton moves to another O", "saddles_on_the_way": 3, "H_moves_Å": [1.42], "film's_change": {"furthest_move": "O by 0.88 Å", "move_over_0.5_Å": "2 O and 2 Zn", "bonds_broken": "1 In–O, 1 Sn–O and 2 Zn–O", "bonds_made": "1 In–O, 1 Sn–O and 3 Zn–O"}, "saddle": {"its_unstable_mode_moves_most": "H", "hydrogen": [{"nearest_O_Å": 1.118, "next_O_Å": 1.37, "between_those_O_Å": 2.48, "nearest_O's_metals": "In at 2.08 Å (6 O), Sn at 2.09 Å (6 O)", "Bader_charge_e": 0.62}], "atoms_within_3.5_Å_of_the_moving_H_xyz": "H 0.00 0.00 0.00; O 0.48 0.94 -0.36; O -0.64 -1.01 0.67; In -1.86 0.30 1.69; O 2.11 -0.14 1.54; Sn 1.47 1.75 1.29; In -0.47 1.78 -2.01; In 2.59 -1.27 -0.20; O -0.24 1.52 2.47; O 0.08 -0.15 -3.07; In -0.84 -3.09 0.49; O -2.43 2.21 1.03; Zn 1.35 -1.44 2.83; O 1.59 -3.05 0.47", "imaginary_wavenumber_cm⁻¹": 339}, "end": {"hydrogen_is": "a hydroxyl", "hydrogen": [{"nearest_O_Å": 0.985, "next_O_Å": 1.96, "between_those_O_Å": 2.89, "nearest_O's_metals": "Sn at 2.10 Å (6 O), In at 2.11 Å (6 O)", "Bader_charge_e": 0.61}]}, "end_over_the_start_eV": {"r²SCAN": 0.32, "HSE06": 0.37, "DD-PBE0": 0.37, "HISS": 0.42, "HSE06, relaxed": 0.38}, "barrier_eV": {"r²SCAN": 0.49, "HSE06": 0.57, "DD-PBE0": 0.57, "HISS": 0.7, "HSE06, relaxed": 0.58}, "barrier's_range_across_methods": {"eV": 0.22, "percent_of_their_mean": 37}, "zero-point_change_eV": -0.12, "other_saddles_that_slow_it": [{"over_r²SCAN's_highest_eV": {"r²SCAN": -0.13, "HSE06": -0.15, "DD-PBE0": -0.15, "HISS": -0.2}, "imaginary_wavenumber_cm⁻¹": 80, "zero-point_change_eV": -0.02, "prefactor_THz": {"100 °C": 1.3, "250 °C": 1.1, "400 °C": 1.0}}], "rates": {"100 °C": {"prefactor_THz": 110.0, "log10_of_the_rate_per_second": {"r²SCAN": 7.1, "HSE06": 6.1, "DD-PBE0": 6.1, "HISS": 4.5, "HSE06, relaxed": 6.0}, "range_in_decades": 2.6, "H's_rate_over_D's": 1.8}, "250 °C": {"prefactor_THz": 40.0, "log10_of_the_rate_per_second": {"r²SCAN": 8.4, "HSE06": 7.8, "DD-PBE0": 7.8, "HISS": 6.7, "HSE06, relaxed": 7.7}, "range_in_decades": 1.8, "H's_rate_over_D's": 1.4}, "400 °C": {"prefactor_THz": 23.0, "log10_of_the_rate_per_second": {"r²SCAN": 9.2, "HSE06": 8.7, "DD-PBE0": 8.7, "HISS": 7.9, "HSE06, relaxed": 8.6}, "range_in_decades": 1.3, "H's_rate_over_D's": 1.2}}, "notes": ["Its rates, and H's over D's (in r²SCAN), count the other saddle given too, while the barrier and the prefactor beside them are those of r²SCAN's highest alone. A height over it is from single points at both saddles, as the search left them, with spin tested only at a narrow gap. Relaxed HSE06 takes HSE06's."]}, {"hop": "the proton moves to another O", "saddles_on_the_way": 2, "H_moves_Å": [3.49], "film's_change": {"furthest_move": "Zn by 0.71 Å", "move_over_0.5_Å": "1 Zn and 1 O", "bonds_broken": "1 Zn–O", "bonds_made": "2 Zn–O"}, "saddle": {"its_unstable_mode_moves_most": "H", "hydrogen": [{"nearest_O_Å": 1.111, "next_O_Å": 1.36, "between_those_O_Å": 2.41, "nearest_O's_metals": "Zn at 2.07 Å (5 O), Sn at 2.11 Å (5 O), In at 2.23 Å (6 O)", "Bader_charge_e": 0.62}], "atoms_within_3.5_Å_of_the_moving_H_xyz": "H 0.00 0.00 0.00; O 0.48 -0.33 0.95; O -0.13 0.75 -1.12; Zn 1.90 0.94 0.13; In -0.30 -0.98 -2.28; In -0.50 1.07 2.38; O -0.33 -2.57 -0.99; In -1.30 2.45 -0.92; O 1.40 1.96 1.78; O -1.84 2.14 1.09; Sn 1.51 -1.81 2.05; O 2.15 -0.76 -2.31; O -3.19 -0.63 0.33; In -2.34 -1.70 1.91; O -0.39 -2.20 2.67", "imaginary_wavenumber_cm⁻¹": 498}, "end": {"hydrogen_is": "a hydroxyl", "hydrogen": [{"nearest_O_Å": 1.027, "next_O_Å": 1.59, "between_those_O_Å": 2.6, "nearest_O's_metals": "Zn at 2.02 Å (4 O), Sn at 2.12 Å (5 O), In at 2.43 Å (6 O)", "Bader_charge_e": 0.62}]}, "end_over_the_start_eV": {"r²SCAN": -0.15, "HSE06": -0.16, "DD-PBE0": -0.16, "HISS": -0.15, "HSE06, relaxed": -0.16}, "barrier_eV": {"r²SCAN": 0.6, "HSE06": 0.6, "DD-PBE0": 0.6, "HISS": 0.61, "HSE06, relaxed": 0.6}, "barrier's_range_across_methods": {"eV": 0.01, "percent_of_their_mean": 2}, "zero-point_change_eV": -0.1, "rates": {"100 °C": {"prefactor_THz": 16.0, "log10_of_the_rate_per_second": {"r²SCAN": 5.1, "HSE06": 5.1, "DD-PBE0": 5.1, "HISS": 5.0, "HSE06, relaxed": 5.1}, "range_in_decades": 0.1, "H's_rate_over_D's": 3.2}, "250 °C": {"prefactor_THz": 6.2, "log10_of_the_rate_per_second": {"r²SCAN": 7.0, "HSE06": 7.0, "DD-PBE0": 7.0, "HISS": 6.9, "HSE06, relaxed": 7.0}, "range_in_decades": 0.1, "H's_rate_over_D's": 2.3}, "400 °C": {"prefactor_THz": 3.8, "log10_of_the_rate_per_second": {"r²SCAN": 8.1, "HSE06": 8.1, "DD-PBE0": 8.1, "HISS": 8.0, "HSE06, relaxed": 8.1}, "range_in_decades": 0.1, "H's_rate_over_D's": 1.9}}}, {"hop": "the proton moves to another O", "saddles_on_the_way": 1, "H_moves_Å": [4.16], "film's_change": {"furthest_move": "Zn by 0.68 Å", "move_over_0.5_Å": "1 Zn and 1 O", "bonds_broken": "1 Zn–O", "bonds_made": "3 Zn–O"}, "saddle": {"its_unstable_mode_moves_most": "H", "hydrogen": [{"nearest_O_Å": 1.185, "next_O_Å": 1.28, "between_those_O_Å": 2.42, "nearest_O's_metals": "Zn at 2.02 Å (4 O), In at 2.16 Å (5 O), In at 2.40 Å (5 O)", "Bader_charge_e": 0.6}], "atoms_within_3.5_Å_of_the_moving_H_xyz": "H 0.00 0.00 0.00; O -0.63 -1.00 -0.10; O 0.99 0.74 0.37; In 1.66 -1.21 0.58; Zn -2.22 0.20 0.22; In 0.32 2.22 1.62; O -1.83 1.83 1.21; O 2.05 -1.62 -1.56; In -2.00 -2.64 -0.37; O -1.20 -1.12 -3.03; O -1.52 -0.86 2.99; O -3.08 0.55 -1.47", "imaginary_wavenumber_cm⁻¹": 981}, "end": {"hydrogen_is": "a hydroxyl", "hydrogen": [{"nearest_O_Å": 0.999, "next_O_Å": 1.69, "between_those_O_Å": 2.62, "nearest_O's_metals": "Zn at 2.07 Å (4 O), In at 2.25 Å (5 O), In at 2.28 Å (5 O)", "Bader_charge_e": 0.61}]}, "end_over_the_start_eV": {"r²SCAN": -0.41, "HSE06": -0.39, "DD-PBE0": -0.39, "HISS": -0.35, "HSE06, relaxed": -0.38}, "barrier_eV": {"r²SCAN": 0.79, "HSE06": 0.82, "DD-PBE0": 0.82, "HISS": 0.88, "HSE06, relaxed": 0.83}, "barrier's_range_across_methods": {"eV": 0.09, "percent_of_their_mean": 11}, "zero-point_change_eV": -0.13, "rates": {"100 °C": {"prefactor_THz": 160.0, "log10_of_the_rate_per_second": {"r²SCAN": 3.5, "HSE06": 3.1, "DD-PBE0": 3.1, "HISS": 2.3, "HSE06, relaxed": 3.0}, "range_in_decades": 1.2, "H's_rate_over_D's": 5.4}, "250 °C": {"prefactor_THz": 39.0, "log10_of_the_rate_per_second": {"r²SCAN": 6.0, "HSE06": 5.7, "DD-PBE0": 5.6, "HISS": 5.1, "HSE06, relaxed": 5.6}, "range_in_decades": 0.9, "H's_rate_over_D's": 3.1}, "400 °C": {"prefactor_THz": 20.0, "log10_of_the_rate_per_second": {"r²SCAN": 7.4, "HSE06": 7.2, "DD-PBE0": 7.1, "HISS": 6.7, "HSE06, relaxed": 7.1}, "range_in_decades": 0.7, "H's_rate_over_D's": 2.4}}}]}, {"charge": "−1", "start": {"hydrogen_is": "H on metal", "hydrogen": [{"nearest_O_Å": 2.451, "its_metals": "In at 1.84 Å (4 O), In at 2.03 Å (5 O)", "Bader_charge_e": -0.44}]}, "search": "22 relaxations at neighbouring places, 18 NEBs and 22 saddles", "ionising": "It can give electrons to the conduction band, as it becomes a hydroxyl. In r²SCAN the lowest such way found has its top 0.94 eV over the start. That is only an upper bound, and has no rate, since the band lies well over its true edge at this k-point.", "hops": [{"hop": "from H on metal to a hydroxyl", "saddles_on_the_way": 1, "H_moves_Å": [1.93], "film's_change": {"furthest_move": "In by 0.89 Å", "move_over_0.5_Å": "1 In", "bonds_broken": "1 In–O", "bonds_made": "1 Zn–O"}, "saddle": {"its_unstable_mode_moves_most": "H", "hydrogen": [{"nearest_O_Å": 1.465, "its_metals": "In at 1.89 Å (3 O), In at 2.28 Å (5 O)", "Bader_charge_e": -0.07}], "atoms_within_3.5_Å_of_the_moving_H_xyz": "H 0.00 0.00 0.00; O 0.02 -0.81 1.22; In -0.13 1.32 -1.35; In -1.25 0.78 1.74; In -0.16 -2.74 0.44; O 2.64 0.38 1.35; O 1.48 2.56 -0.58; Zn 1.57 -0.83 2.55; O 0.67 0.27 -3.03; O 0.40 2.01 2.43; O -1.77 2.69 1.06; Sn 2.12 2.34 1.33; In 3.33 -0.79 -0.31; O -2.08 2.06 -1.80; O 2.29 -2.55 0.38; O -2.17 -2.71 -0.15", "imaginary_wavenumber_cm⁻¹": 830}, "end": {"hydrogen_is": "a hydroxyl", "hydrogen": [{"nearest_O_Å": 0.972, "next_O_Å": 2.23, "between_those_O_Å": 2.78, "nearest_O's_metals": "In at 2.15 Å (5 O), In at 2.22 Å (5 O), Zn at 2.24 Å (5 O)", "Bader_charge_e": 0.53}], "trapped_electrons": {"of_the_highest_filled_level": "In with 3 O has 24% (and gains 0.81 e), In with 5 O has 6% (and gains 0.16 e)", "closest_of_those_metals": "In–In at 3.07 Å, against 4.13 in the perfect film"}}, "end_over_the_start_eV": {"r²SCAN": -0.25, "HSE06": -0.33, "DD-PBE0": -0.31, "HISS": -0.13, "HSE06, relaxed": -0.29}, "barrier_eV": {"r²SCAN": 0.52, "HSE06": 0.5, "DD-PBE0": 0.51, "HISS": 0.66, "HSE06, relaxed": 0.54}, "barrier's_range_across_methods": {"eV": 0.15, "percent_of_their_mean": 28}, "zero-point_change_eV": -0.07, "rates": {"100 °C": {"prefactor_THz": 41.0, "log10_of_the_rate_per_second": {"HSE06": 6.9, "DD-PBE0": 6.7, "HISS": 4.8, "HSE06, relaxed": 6.4}, "range_in_decades": 2.1, "H's_rate_over_D's": 2.3}, "250 °C": {"prefactor_THz": 21.0, "log10_of_the_rate_per_second": {"HSE06": 8.5, "DD-PBE0": 8.4, "HISS": 7.0, "HSE06, relaxed": 8.2}, "range_in_decades": 1.5, "H's_rate_over_D's": 1.8}, "400 °C": {"prefactor_THz": 16.0, "log10_of_the_rate_per_second": {"HSE06": 9.5, "DD-PBE0": 9.4, "HISS": 8.3, "HSE06, relaxed": 9.2}, "range_in_decades": 1.2, "H's_rate_over_D's": 1.6}}, "notes": ["At the saddle, in r²SCAN, the highest filled level lies over the conduction edge or within 0.3 eV of it, so in a larger cell the band may take its electrons.", "At the end, in r²SCAN, the highest filled level lies over the conduction edge or within 0.3 eV of it, so in a larger cell the band may take its electrons."]}, {"hop": "H moves among the metals", "saddles_on_the_way": 1, "H_moves_Å": [2.26], "film's_change": {"furthest_move": "O by 0.54 Å", "move_over_0.5_Å": "1 O", "bonds_made": "3 In–O"}, "saddle": {"its_unstable_mode_moves_most": "In", "hydrogen": [{"nearest_O_Å": 2.441, "its_metals": "In at 1.93 Å (5 O), In at 2.40 Å (4 O)", "Bader_charge_e": -0.46}], "atoms_within_3.5_Å_of_the_moving_H_xyz": "H 0.00 0.00 0.00; In 1.04 -1.05 -1.24; In 0.23 2.37 -0.32; O 1.35 1.11 -1.70; O 0.22 -0.21 2.79; O 0.61 -2.76 0.16; In -0.07 -2.14 2.12; O -1.86 2.57 -0.24; O 3.08 -0.53 -0.59; O -0.31 -1.99 -2.58; O -2.06 -2.18 1.44; O 1.71 2.80 0.99; O -1.54 1.16 -2.85", "imaginary_wavenumber_cm⁻¹": 104}, "end": {"hydrogen_is": "H on metal", "hydrogen": [{"nearest_O_Å": 2.615, "its_metals": "In at 1.78 Å (5 O)", "Bader_charge_e": -0.4}]}, "end_over_the_start_eV": {"r²SCAN": 0.3, "HSE06": 0.27, "DD-PBE0": 0.27, "HISS": 0.22, "HSE06, relaxed": 0.32}, "barrier_eV": {"r²SCAN": 0.54, "HSE06": 0.47, "DD-PBE0": 0.47, "HISS": 0.41, "HSE06, relaxed": 0.51}, "barrier's_range_across_methods": {"eV": 0.12, "percent_of_their_mean": 26}, "zero-point_change_eV": -0.01, "rates": {"100 °C": {"prefactor_THz": 0.72, "log10_of_the_rate_per_second": {"r²SCAN": 4.6, "HSE06": 5.6, "DD-PBE0": 5.6, "HISS": 6.3, "HSE06, relaxed": 4.9}, "range_in_decades": 1.7, "H's_rate_over_D's": 1.3}, "250 °C": {"prefactor_THz": 0.6, "log10_of_the_rate_per_second": {"r²SCAN": 6.6, "HSE06": 7.3, "DD-PBE0": 7.3, "HISS": 7.8, "HSE06, relaxed": 6.8}, "range_in_decades": 1.2, "H's_rate_over_D's": 1.2}, "400 °C": {"prefactor_THz": 0.55, "log10_of_the_rate_per_second": {"r²SCAN": 7.7, "HSE06": 8.3, "DD-PBE0": 8.2, "HISS": 8.6, "HSE06, relaxed": 7.9}, "range_in_decades": 0.9, "H's_rate_over_D's": 1.1}}}]}], "note_on_the_runs": "A run of rough relaxations has up to four, with the time of all and the steps of the longest.", "run_times": ["rough r²SCAN relaxations of a search, in our DFT code, 10 runs (151 atoms): 112 to 1,102 s each on 4 vCPUs (AMD EPYC, AMD EPYC 9755, Intel Xeon).", "rough r²SCAN bands, with their saddles and descents, in our DFT code, 50 runs (151 atoms): 237 to 3,321 s each on 4 vCPUs (AMD EPYC, AMD EPYC 9755, Intel Xeon).", "r²SCAN saddle search and single point, in our DFT code, 6 runs (151 atoms): 244 to 588 s each on 8 vCPUs (AMD EPYC, AMD EPYC 9755, Intel Xeon).", "single points in HSE06, DD-PBE0, HISS, with the search for lower states, in our DFT code, 10 runs (151 atoms): 36 to 70 s each on one H100.", "HSE06 saddle search and single point, in our DFT code, 5 runs (151 atoms): 29 to 44 s each on one H100.", "r²SCAN relaxation and single point, in our DFT code, 5 runs (151 atoms): 185 to 462 s each on 8 vCPUs (AMD EPYC, AMD EPYC 9755, Intel Xeon).", "HSE06 relaxation and single point, in our DFT code, 5 runs (151 atoms): 21 to 24 s each on one H100.", "the whole cell's rough r²SCAN force constants, by finite differences, in our DFT code, 8 runs (151 atoms): 140 to 167 s each on one H100.", "single points in r²SCAN, HSE06, DD-PBE0, HISS, with the search for lower states, in our DFT code, 2 runs (151 atoms): 58 s each on one H100."]}